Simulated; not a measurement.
{"formula": "Ca2InRuO6", "space_group": "C2/m", "property": "effective masses", "method": {"name": "r²SCAN without spin–orbit coupling or phonons, as the bare bands' conductivity masses, averaged over each edge's carriers at 300 K", "program": "The DFT code and BoltzTraP2 26.3.1", "known_error": "We have no test on magnets, whose masses depend strongly on the functional."}, "notes": ["A carrier's mass is the harmonic mean over directions.", "The distance to the next band is the least at one k-point, among the states within 0.1 eV of the edge.", "The masses are averaged over magnetic domains.", "Spin–orbit coupling on its heavy atoms can change the masses markedly.", "The moments are held in their order, which a real crystal may have lost at 300 K. Another order, even of nearly the same energy, can halve or double a heavy mass.", "The remaining notes are on the crystal's structure and ground state.", "r²SCAN can choose the wrong magnetic order, or give one to a crystal that really has none."], "caution": "Some of these results are doubtful; see the notes after them.", "values": {"electron_mass_mₑ": 1.6, "electron_masses_by_direction_mₑ": {"at 6° from the normal to the bc plane": 1.2, "along b": 1.8, "at 6° from c": 1.9}, "electron_density_of_states_mass_mₑ": 1.5, "effective_density_of_conduction_states_at_300_K_per_cm3": 4.4e+19, "distance_to_the_next_conduction_band_of_its_spin_eV": 0.22, "hole_mass_mₑ": 2.1, "hole_masses_by_direction_mₑ": {"at 19° from the normal to the ab plane": 1.4, "along b": 2.2, "at 19° from a": 3.7}, "hole_density_of_states_mass_mₑ": 2.1, "effective_density_of_valence_states_at_300_K_per_cm3": 7.6e+19, "distance_to_the_next_valence_band_of_its_spin_eV": 0.27}, "structure": {"cell": {"a": 9.55, "b": 5.582, "c": 5.591, "beta": 124.46}, "sites": [["Ca", "4i", 0.2475, 0, 0.725], ["In", "2a", 0, 0, 0], ["Ru", "2d", 0, 0.5, 0.5], ["O", "4i", 0.2659, 0, 0.1557], ["O", "8j", 0.0629, 0.2578, 0.3263]], "relaxed_in": "r²SCAN", "starting_structure": "a calculated one, made by putting other elements into a structure from the Materials Project or the Crystallography Open Database and relaxing it with the learned potential PET-OMat"}, "ground_state": {"method": "r²SCAN", "program": "dft", "energy_above_hull_meV_per_atom": 28, "magnetic_order": "antiferromagnetic"}, "notes_on_the_results": {"notes": ["The gap of these bands, 1.21 eV, is well under HSE06's, 2.42, so their edges may be other states than the real ones, or have other shapes.", "The magnetic cell is twice as large as the crystal's primitive cell. That folds the bands, so the next band can be the same one, brought from another wavevector.", "The remaining notes are on the crystal's structure and ground state.", "Without a U, the gap in r²SCAN of a compound with moments on an open d shell can be several times too narrow.", "The ground state leaves out spin–orbit coupling, which is strong on Ru, and can change or remove the moments, and with them the order and any gap."]}, "run_times": {"this_property": ["r²SCAN single point with band energies, 5 runs (20 atoms, 192 k-points, spin-polarised): from 31 s (bands at 110 k-points) to 50 s (bands at 320 k-points) on 16 vCPUs (AMD EPYC), summing to 3.1 min.", "BoltzTraP2, band interpolation and Boltzmann transport (20 atoms, 12 bands, 632 irreducible k-points): 10 s on 4 vCPUs (AMD EPYC).", "Together these used 50 vCPU-minutes."]}}